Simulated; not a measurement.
{"formula": "CaMnTi(PO4)3", "space_group": "Cc", "property": "orbital make-up of the electronic states", "method": {"name": "r²SCAN+U (U = 1.7 eV on Mn and 1.4 eV on Ti), with Löwdin's projections of the states", "program": "our DFT code", "known_error": "In our tests on eleven compounds of Cr to Ni, VASP's U, which acts on other orbitals than our DFT code's, gave the d states 1 to 9 points more of the valence edge, in one made the lowest empty state another band's, and moved the d states' centre up by up to 0.4 eV and the anion's p down by up to 0.6 in the five where those were compared, while another choice of orbitals often changes a share by 10 to 60% of itself."}, "notes": ["Our DFT code projects the states on free atoms' orbitals, made orthogonal by Löwdin's method, and our own script averages over energy, so counts and shares are approximate.", "A shell's centre is the mean energy of the middle 80% of its filled states, over all its element's atoms, and its marks are the means around their 10% and 90% points. Its count includes its share of the bonds, so a formally empty shell has one too.", "What a shell has below the lowest energy that is counted, as in the 2s bands of N, O and F, is left out, so its count can be short.", "Energies are from the valence-band top, and states are counted down to −12 eV. A shell may have gaps between its marks, so its centre is a mean and needn't be a level. Weight in a distant band can pull a mark far out, and the centre too.", "The U lowers the filled states of the shell that it acts on and raises the empty ones, so these figures depend on its size.", "The shares of the highest filled and the lowest empty state are means over any states that are degenerate with them. Those within 0.3 eV can differ, since a flatter band nearby can outweigh that state.", "The rest of the states lies in shells that aren't named, such as most elements' outer s, or in no orbital, as between the atoms. Most metals' empty p shells aren't projected on, so their neighbours' counts and shares take in part of that weight.", "The empty d shell of Ca is projected on for the shares, and not for the counts.", "The d shell of Ca is wide enough to take in part of the neighbours' states, so its weight in the filled states can be too high.", "The remaining notes are on the crystal's structure and ground state.", "In our tests on oxides, the gap in r²SCAN with a U missed measured ones by 0.5 eV on average, and was about as often too wide as too narrow.", "r²SCAN+U can choose the wrong magnetic order, or give one to a crystal that really has none."], "caution": "The crystal's structure or ground state is in some doubt; see the notes after the results.", "structure": {"cell": {"a": 14.923, "b": 8.519, "c": 8.888, "beta": 125.41}, "sites": [["Ca", "4a", -0.002, 0.2456, 0.0003], ["Mn", "4a", 0.1442, 0.2452, 0.4345], ["Ti", "4a", 0.3532, 0.2516, 0.0531], ["P", "4a", 0.1022, 0.1023, 0.7462], ["P", "4a", 0.2464, 0.463, 0.2327], ["P", "4a", 0.3939, 0.1043, 0.745], ["O", "4a", 0.0101, 0.1835, 0.748], ["O", "4a", 0.0908, 0.1287, 0.5694], ["O", "4a", 0.0924, 0.0765, 0.2599], ["O", "4a", 0.1645, 0.3558, 0.2297], ["O", "4a", 0.1834, 0.4343, 0.5618], ["O", "4a", 0.2109, 0.1651, 0.9186], ["O", "4a", 0.2906, 0.1635, 0.5683], ["O", "4a", 0.3127, 0.4372, 0.9122], ["O", "4a", 0.3343, 0.3644, 0.2347], ["O", "4a", 0.3981, 0.1456, 0.9187], ["O", "4a", 0.4016, 0.0767, 0.2448], ["O", "4a", 0.4903, 0.1757, 0.7513]], "relaxed_in": "r²SCAN+U (U = 1.7 eV on Mn and 1.4 eV on Ti)", "starting_structure": "a calculated one from the Materials Project"}, "values": {"filled_shells": {"Mn 3d": {"electrons_per_atom": 4.8, "centre_eV": -3.89, "lower_mark_eV": -6.9, "upper_mark_eV": -1.0}, "Ti 3d": {"electrons_per_atom": 1.9, "centre_eV": -5.11, "lower_mark_eV": -8.4, "upper_mark_eV": -2.3}, "P 3p": {"electrons_per_atom": 1.0, "centre_eV": -6.21, "lower_mark_eV": -7.5, "upper_mark_eV": -3.4}, "O 2p": {"electrons_per_atom": 5.1, "centre_eV": -3.99, "lower_mark_eV": -7.6, "upper_mark_eV": -1.6}}, "shares_within_0.3_eV_of_the_valence_band_top_percent": {"O 2p": 50, "Mn 3d": 42, "P 3p": 1, "the rest": 6}, "shares_within_0.3_eV_of_the_conduction_band_bottom_percent": {"Mn 3d": 60, "O 2p": 26, "P 3p": 2, "Ti 3d": 1, "the rest": 11}, "shares_of_the_highest_filled_state_percent": {"O 2p": 52, "Mn 3d": 41, "P 3p": 1, "the rest": 6}, "shares_of_the_lowest_empty_state_percent": {"Mn 3d": 63, "O 2p": 22, "P 3p": 2, "the rest": 12}, "other_spins_edge_below_the_valence_band_top_eV": 0.93, "other_spins_edge_above_the_conduction_band_bottom_eV": 1.01, "top_and_bottom_have_opposite_spins": false}, "ground_state": {"method": "r²SCAN+U", "program": "our DFT code", "energy_above_hull_meV_per_atom": 15, "magnetic_order": "ferromagnetic"}, "notes_on_the_results": {"notes": ["The remaining notes are on the crystal's structure and ground state.", "The gap depends on the magnetic order: on the k-points of the final runs in r²SCAN+U, an order with opposed spins at +4.4 meV per Mn has a gap about 0.4 eV wider than the given order's.", "The electrons with a U may settle in several states, and this is the lowest that a search found in this cell."]}, "run_times": {"this_property": ["Our DFT code, r²SCAN+U single point with density of states, 2 runs (36 atoms, 4×4×4 k-mesh, 8×8×8 k-mesh for the density of states, spin-polarised): 10 to 13 min each on 16 vCPUs (AMD EPYC).", "Of these, the runs added for the analysis of the shells (methods run: r²SCAN+U) used 2.7 vCPU-hours.", "Of these, the runs added for the analysis of the band edges (methods run: r²SCAN+U) used 3.5 vCPU-hours.", "A calculation may also rest on runs that weren't added for it."]}}